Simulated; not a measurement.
{"formula": "C10H8N6", "space_group": "P2_1/c", "property": "effective masses", "method": {"name": "r²SCAN+rVV10 without spin–orbit coupling or phonons, as the bare bands' conductivity masses, averaged over each edge's carriers at 300 K", "program": "The DFT code and BoltzTraP2 26.3.1"}, "notes": ["A carrier's mass is the harmonic mean over directions.", "The distance to the next band is the least at one k-point, among the states within 0.1 eV of the edge.", "Values are capped at 50 mₑ. A heavier mass is only rough, and the interpolation's noise can make it far too light.", "Coordinates of k are in the reciprocal axes of the conventional cell.", "The remaining notes are on the crystal's structure and ground state.", "In a crystal of molecules, the gap in r²SCAN+rVV10 was typically 35 to 45% narrower than by G₀W₀ in our tests."], "structure": {"cell": {"a": 6.979, "b": 5.158, "c": 12.932, "beta": 100.56}, "sites": [["C", "4e", 0.0095, 0.1017, 0.4631], ["C", "4e", 0.0732, 0.5839, 0.6526], ["C", "4e", 0.1241, 0.1223, 0.8653], ["C", "4e", 0.3498, 0.7217, 0.0815], ["C", "4e", 0.4377, 0.0138, 0.6313], ["H", "4e", 0.1679, 0.0479, 0.2026], ["H", "4e", 0.2314, 0.0181, 0.831], ["H", "4e", 0.3654, 0.7211, -0.0008], ["H", "4e", 0.4256, 0.6101, 0.6209], ["N", "4e", 0.1456, 0.7409, 0.0898], ["N", "4e", 0.1748, 0.1828, 0.437], ["N", "4e", 0.506, 0.2, 0.6714]], "relaxed_in": "r²SCAN+rVV10", "starting_structure": "a measured one from the Crystallography Open Database"}, "values": {"electron_mass_mₑ": 3.4, "electron_masses_by_direction_mₑ": {"along b": 1.4, "at 3° from a": 6.2, "at 3° from the normal to the ab plane": 33}, "electron_density_of_states_mass_mₑ": 6.4, "effective_density_of_conduction_states_at_300_K_per_cm3": 4.1e+20, "conduction_bottom_at": "near k = (0.48, 0.46, 0.05)", "distance_to_the_next_conduction_band_eV": 0.0, "hole_mass_mₑ": 3.4, "hole_masses_by_direction_mₑ": {"along c": 1.8, "along b": 3.0, "normal to the bc plane": "over 50"}, "hole_density_of_states_mass_mₑ": 5.2, "effective_density_of_valence_states_at_300_K_per_cm3": 3e+20, "valence_top_at": "zone-boundary point k = (0.5, 0, 0)", "distance_to_the_next_valence_band_eV": 0.03}, "ground_state": {"method": "r²SCAN+rVV10", "program": "dft", "energy_above_hull_meV_per_atom": 273, "magnetic_order": "none"}, "notes_on_the_results": {"notes": ["Holes, whose edge lies at the zone-boundary point k = (0.5, 0, 0): 1.84 mₑ along c, 3.03 along b and 210 normal to the bc plane, with a harmonic mean of 3.41. Their density-of-states mass, with all bands and valleys, is 5.19 mₑ. At the edge's own wavevector, the next band lies 0.22 eV lower. Among the states within 0.1 eV of the edge, that vertical distance falls to about 0.03 eV.", "The remaining notes are on the crystal's structure and ground state.", "Its volume ends 7% smaller than in the measured structure from which it began. The calculation leaves out thermal and zero-point expansion."], "on_the_method": {"known_error": "We have no test on crystals of molecules or on bands as narrow as its electrons' and holes', whose masses depend strongly on the functional, and whose real carriers often hop as small polarons."}}, "run_times": {"this_property": ["r²SCAN+rVV10 single point with band energies, 6 runs (48 atoms, 24 k-points): from 3 s (bands at 1 k-point) to 49 s (bands at 320 k-points) on 16 vCPUs, summing to 2.4 min.", "BoltzTraP2, band interpolation and Boltzmann transport (48 atoms, 4 bands, 529 irreducible k-points): 3 s on 4 vCPUs (AMD EPYC).", "Together these used 38 vCPU-minutes."]}}